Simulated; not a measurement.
{"film": "amorphous Al₂SiO₅", "guest": "Ni", "method": "Plane-wave PAW DFT in our DFT code, at Γ, in fixed periodic cells with one added atom of the guest. Many starts were proposed by a learned potential, and r²SCAN found every structure here, with a cutoff of 330 eV, coarse grids and a held total spin. Energies are single points at those structures, with a free spin and the program's search for lower electronic states, in r²SCAN, r²SCAN+rVV10 and PBEsol at 570 eV, and in HSE06 and DD-PBE0 at 510 eV. (The cutoffs are smooth, and the program's warnings quote their upper ends, 10% higher.) Another method may prefer another site, spin or path than r²SCAN's. DD-PBE0 is PBE0 with 1/ε∞ of exact exchange, here 0.39. A full shell with a wide gap was tested for a magnetic state only in r²SCAN. There is no spin–orbit coupling, and no thermal or zero-point term. A cell's highest filled and lowest empty Kohn–Sham levels are given where they lie at the guest, shifted for its images, which can put them outside the gap.", "cells": "The film is modelled by 6 periodic cells, with no surface, which were chosen from 8 for a low energy, a wide gap and few dangling bonds. First the learned potential PET-MAD-S 1.6 quenched them from the melt at a median rate of about 70 K/ps, with springs to keep hot anions from pairing. r²SCAN, in an earlier build of our DFT code, then aged each by keeping whichever of over 100 local disturbances lowered it, and r²SCAN+rVV10 relaxed it to zero stress. This record uses 2 of them.", "check_against_measurements": "We found no measured energy of solution or charge level to check these against. Ten ions' bonds in silica, two silicate glasses and As₂Se₃ were a mean of 3.7% from those in X-ray absorption, and mostly too long, which missed our mark of 3%. The measured ions have compensating charges nearby, which these lack, and six are in a glass of another composition.", "known_errors": "Cells scatter by a median 0.14 eV, and in 10 trials another seed's first search moved the stablest energy by a mean of 0.15 eV (each about 6% of a typical one), and at worst by 0.65 eV. In cells four times as large, 9 energies at charge +1 moved by a mean of 0.02 eV (about 1%), 16 at +2 by 0.10 eV (2%), and 10 at higher charges by 0.25 eV (5%), and at worst by 0.53 eV. About a tenth of charged sites have a potential that is centred away from the guest, and can be further off. VASP's r²SCAN, at the same structures, differed from 21 energies of solution by a mean of 0.04 eV (1.5%). A search twice as hard found a site over 0.1 eV lower for 16 of 81 charges, and ended that much higher for 3. Real films have rarer and deeper sites, and other defects, than a few small cells do, and their density may differ.", "film_alone": {"atoms_in_a_cell": {"Al": 28, "O": 70, "Si": 14}, "density_g_per_cm3": 2.85, "r²SCAN_permittivity_at_Γ_as_a_median_of_three_cells": {"static": 6.53, "optical": 2.55}, "gap_at_Γ_eV": {"r²SCAN": 4.64, "r²SCAN+rVV10": 4.55, "PBEsol": 3.92, "HSE06": 5.75, "DD-PBE0": 7.94}}, "definitions": "An energy of solution is that of moving one atom from its own crystal (ferromagnetic fcc Ni, relaxed in each semilocal method on a dense mesh), or from the vacuum, to the lowest site found in a cell. Any electrons go to or from the middle of that method's gap. A real contact sets another Fermi level, and each eV higher adds the charge × 1 eV, so a negative energy needn't mean that the metal dissolves. A charge is the whole cell's, and needn't be the guest's oxidation state. Its images are corrected by Kumagai and Oba's scheme. Charges from −1 to +3 were tried. A learned potential relaxed over 100 starts in a cell, in its voids and its bonds, and at each charge r²SCAN relaxed the lowest few and some others. In cell 1 r²SCAN also started from low sites found there for Mn, Ga and Co. In cell 2 r²SCAN also started from low sites found there for Cu, Mn and Li. The guest replaces no atom, so a slow reaction with the film could end lower. A charge has values only if r²SCAN leaves no loose electron, hole or spin in the film in at least half of the cells, though the film's own bonds may take up or give a pair of electrons. A level under 0 or over the gap lies in a band. Two of the film's atoms count as bonded up to 0.33 Å over their covalent radii's sum, unless both are Si, Ge, B or P and they share two or more N, O or C neighbours. A bond is listed as broken or made only if their distance also changes by over 0.5 Å, and a metal's contacts with metals, Si or Ge aren't listed.", "stablest_charge_at_mid-gap": {"r²SCAN": "+1", "r²SCAN+rVV10": "+1", "PBEsol": "+1", "HSE06": "+1", "DD-PBE0": "+2"}, "its_mean_energy_of_solution_eV": {"from_its_crystal": {"r²SCAN": 1.4, "r²SCAN+rVV10": 1.31, "PBEsol": 1.79}, "from_the_free_atom": {"r²SCAN": -3.19, "r²SCAN+rVV10": -3.54, "PBEsol": -3.67, "HSE06": -3.01, "DD-PBE0": -3.48}}, "references'_moments_μB": {"the_free_atom": 2.0, "an_atom_of_its_crystal": {"r²SCAN": 0.7, "r²SCAN+rVV10": 0.7, "PBEsol": 0.6}}, "mean_charge_levels_over_the_valence_edge_eV": {"r²SCAN": {"+3/+2": -0.42, "+2/+1": 2.02, "+1/0": 3.2, "0/−1": 3.56}, "r²SCAN+rVV10": {"+3/+2": -0.42, "+2/+1": 2.03, "+1/0": 3.19, "0/−1": 3.55}, "PBEsol": {"+3/+2": -0.48, "+2/+1": 1.25, "+1/0": 2.37, "0/−1": 3.73}, "HSE06": {"+3/+2": 0.11, "+2/+1": 2.84, "+1/−1": 4.39}, "DD-PBE0": {"+3/+2": 1.13, "+2/+1": 4.42, "+1/−1": 5.82}}, "methods_agree_on": {"the_stablest_charge": false, "the_sign_from_its_crystal": true, "the_sign_from_the_free_atom": true}, "by_charge": {"−1": {"mean_from_its_crystal_eV": {"r²SCAN+rVV10": 3.5, "PBEsol": 3.96}, "mean_from_the_free_atom_eV": {"r²SCAN+rVV10": -1.35, "PBEsol": -1.5, "HSE06": 0.03, "DD-PBE0": 0.68}, "r²SCAN_lowest_sites": {"cell 1": {"charge_correction_in_that_eV": 0.05, "film's_bonds_changed": {"broken": {"Al–O": 6, "Si–O": 1}, "made": {"Al–O": 3}}, "neighbours_Å": "O 2.06, O 2.06, O 2.15, Si 2.25, Al 2.32", "guest's_Bader_charge_e": 0.02, "cell's_moment_μB": 1.0, "guest's_Hirshfeld_moment_μB": 0.88, "highest_filled_level": {"over_the_film's_valence_edge_eV": 2.14, "share_on_the_guest": 0.44}, "lowest_empty_level": {"over_the_film's_valence_edge_eV": 4.52, "share_on_the_guest": 0.68}}, "cell 2": {"from_its_crystal_eV": 3.62, "charge_correction_in_that_eV": 0.18, "film's_bonds_changed": {"broken": {"Al–O": 2, "Si–O": 1}, "made": {"Al–O": 1}}, "neighbours_Å": "O 2.19, Si 2.19, O 2.28, O 2.42", "guest's_Bader_charge_e": 0.29, "cell's_moment_μB": 1.0, "guest's_Hirshfeld_moment_μB": 0.92, "highest_filled_level": {"over_the_film's_valence_edge_eV": 2.9, "share_on_the_guest": 0.84}, "lowest_empty_level": {"over_the_film's_valence_edge_eV": 4.6, "share_on_the_guest": 0.8}}}}, "0": {"mean_from_its_crystal_eV": {"r²SCAN": 2.28, "r²SCAN+rVV10": 2.23, "PBEsol": 2.2}, "mean_from_the_free_atom_eV": {"r²SCAN": -2.31, "r²SCAN+rVV10": -2.62, "PBEsol": -3.26, "HSE06": -1.39, "DD-PBE0": -0.67}, "r²SCAN_lowest_sites": {"cell 1": {"film's_bonds_changed": {"broken": {"Al–O": 4, "Si–O": 2}, "made": {"Al–O": 3, "Si–O": 1}}, "neighbours_Å": "O 1.83, O 1.86, Si 2.14", "guest's_Bader_charge_e": 0.1, "cell's_moment_μB": 0, "highest_filled_level": {"over_the_film's_valence_edge_eV": 2.28, "share_on_the_guest": 0.84}, "lowest_empty_level": {"over_the_film's_valence_edge_eV": 4.41, "share_on_the_guest": 0.46}}, "cell 2": {"from_its_crystal_eV": 2.2, "film's_bonds_changed": "none", "neighbours_Å": "O 1.86, O 1.93, Al 2.56", "guest's_Bader_charge_e": -0.02, "cell's_moment_μB": 0, "highest_filled_level": {"over_the_film's_valence_edge_eV": 2.9, "share_on_the_guest": 0.89}}}}, "+1": {"mean_from_its_crystal_eV": {"r²SCAN": 1.4, "r²SCAN+rVV10": 1.31, "PBEsol": 1.79}, "mean_from_the_free_atom_eV": {"r²SCAN": -3.19, "r²SCAN+rVV10": -3.54, "PBEsol": -3.67, "HSE06": -3.01, "DD-PBE0": -3.03}, "r²SCAN_lowest_sites": {"cell 1": {"charge_correction_in_that_eV": 0.2, "film's_bonds_changed": {"broken": {"Al–O": 3}, "made": {"Al–O": 2, "Si–O": 1}}, "neighbours_Å": "O 2.00, O 2.02, O 2.14, O 2.17", "guest's_Bader_charge_e": 0.73, "cell's_moment_μB": 1.0, "guest's_Hirshfeld_moment_μB": 0.94, "highest_filled_level": {"over_the_film's_valence_edge_eV": 2.53, "share_on_the_guest": 0.91}}, "cell 2": {"from_its_crystal_eV": 1.35, "charge_correction_in_that_eV": 0.26, "film's_bonds_changed": "none", "neighbours_Å": "O 1.88, O 1.90, O 2.01", "guest's_Bader_charge_e": 0.72, "cell's_moment_μB": 1.0, "guest's_Hirshfeld_moment_μB": 0.93, "highest_filled_level": {"over_the_film's_valence_edge_eV": 2.18, "share_on_the_guest": 0.88}}}}, "+3": {"mean_from_its_crystal_eV": {"r²SCAN": 4.44, "r²SCAN+rVV10": 4.25, "PBEsol": 4.94}, "mean_from_the_free_atom_eV": {"r²SCAN": -0.15, "r²SCAN+rVV10": -0.6, "PBEsol": -0.52, "HSE06": -0.21, "DD-PBE0": -0.65}, "r²SCAN_lowest_sites": {"cell 1": {"charge_correction_in_that_eV": 1.63, "film's_bonds_changed": {"broken": {"Al–O": 4, "Si–O": 1}, "made": {"Al–O": 6, "Si–O": 1}}, "neighbours_Å": "O 1.84, O 1.89, O 1.96, O 1.97", "guest's_Bader_charge_e": 1.52, "cell's_moment_μB": 3.0, "guest's_Hirshfeld_moment_μB": 1.98, "lowest_empty_level": {"over_the_film's_valence_edge_eV": -0.96, "share_on_the_guest": 0.59}}, "cell 2": {"from_its_crystal_eV": 4.43, "charge_correction_in_that_eV": 1.99, "film's_bonds_changed": {"broken": {"Al–O": 3, "Si–O": 1}, "made": {"Al–O": 3, "Si–O": 1}}, "neighbours_Å": "O 1.98, O 2.02, O 2.06, O 2.09, O 2.36", "guest's_Bader_charge_e": 1.37, "cell's_moment_μB": 1.0, "guest's_Hirshfeld_moment_μB": 1.72}}}}, "doubts": ["Some of these results are doubtful; see the notes after them."], "notes_on_the_results": {"doubts": ["At charge +3 in cell 2, in r²SCAN, r²SCAN+rVV10, PBEsol and HSE06, a hole lies in the film, or in a new bond between its anions.", "At charge +3 in cell 2, in DD-PBE0, much of the spin lies in the film, away from the guest.", "At charge +3 in cell 2, the state in r²SCAN, r²SCAN+rVV10, PBEsol, HSE06 and DD-PBE0 has a moment of about 1 μB, but the structure was found with 3.", "At charge +3, the cells' sites rank quite differently in PBEsol and DD-PBE0 than in r²SCAN, so the mean there is probably too high, and its levels unsure."]}, "run_times": ["the guest's starting places, by geometry alone, 2 runs: 5 s each on 4 vCPUs (AMD EPYC 9755).", "relaxations with a learned potential, and not DFT, 20 runs (113 atoms): 3 to 20 s each on one shared H100.", "relaxations at each charge, in r²SCAN at the searches' cutoff, in our DFT code, 2 runs (113 atoms): 212 to 345 s each on one H100.", "relaxations at each charge, in r²SCAN at the searches' cutoff, in our DFT code, 11 runs (113 atoms): 287 to 1,466 s each on 4 vCPUs (AMD EPYC 9755).", "relaxations of the film with the guest taken out, in r²SCAN at the searches' cutoff, in our DFT code, 8 runs (112 atoms): 100 to 530 s each on 4 vCPUs (AMD EPYC 9755).", "single points in r²SCAN, with the search for lower states, in our DFT code, 4 runs (112 atoms): 44 to 98 s each on 8 vCPUs (AMD EPYC 9755).", "single points in r²SCAN, then r²SCAN+rVV10, then PBEsol, with the search for lower states, in our DFT code, 12 runs (112 to 113 atoms): 40 to 339 s each on 8 vCPUs (AMD EPYC, AMD EPYC 9755).", "single points in HSE06, then DD-PBE0, with the search for lower states, in our DFT code, 2 runs (112 atoms): 13 to 15 s each on one H200.", "single points in HSE06, then DD-PBE0, with the search for lower states, in our DFT code, 10 runs (113 atoms): 26 to 73 s each on one H100.", "the free atom in r²SCAN, in our DFT code (1 atoms): 366 s on 8 vCPUs (AMD EPYC).", "the free atom in r²SCAN+rVV10, in our DFT code (1 atoms): 402 s on 8 vCPUs (AMD EPYC).", "the free atom in PBEsol, in our DFT code (1 atoms): 344 s on 8 vCPUs (AMD EPYC).", "the free atom in HSE06, in our DFT code (1 atoms): 171 s on 8 vCPUs (AMD EPYC).", "the free atom in DD-PBE0, in our DFT code (1 atoms): 323 s on 8 vCPUs (AMD EPYC).", "the guest's own crystal, relaxed in r²SCAN, in our DFT code (1 atoms): 9 s on 8 vCPUs (AMD EPYC).", "the guest's own crystal, relaxed in r²SCAN+rVV10, in our DFT code (1 atoms): 8 s on 8 vCPUs (AMD EPYC).", "the guest's own crystal, relaxed in PBEsol, in our DFT code (1 atoms): 8 s on 8 vCPUs (AMD EPYC)."]}